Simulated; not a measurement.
{"formula": "Ag3SbS3", "space_group": "R3c", "property": "quasiparticle band gap", "method": {"name": "G₀W₀ from r²SCAN with the DFT code's correction for the incomplete basis, without phonons or spin–orbit coupling, but for the values that name the coupling", "program": "The DFT code, with the basis correction from", "known_error": "In our tests on 29 compounds of Ag, G₀W₀ from r²SCAN with the basis correction and the self-energy's diagonal alone missed 16 measured band gaps by 0.2 eV on average (by 7% in the median) and by 0.4 at worst, and was too wide in 4 and too narrow in 12. It lay from 0.27 eV below to 0.70 eV above the 13 measured optical gaps, which excitons can lower, and differed from them by 9% in the median. Spin–orbit coupling was included in those tests."}, "notes": ["For the gap with spin–orbit coupling, each band edge is moved as the coupling moves it in r²SCAN.", "Coordinates of k are in the reciprocal axes of the conventional cell.", "The remaining notes are on the crystal's structure and ground state.", "A real form can lie above another if it is made at high pressure or temperature. DFT can also misrank two forms, as r²SCAN puts rutile above anatase, and hcp Co above bcc."], "caution": "The crystal's structure or ground state is in some doubt; see the notes after the results.", "structure": {"cell": {"a": 10.931, "c": 9.261}, "sites": [["Ag", "18b", 0.0415, 0.4139, 0], ["Sb", "6a", 0, 0, 0.1333], ["S", "18b", 0.2135, 0.441, 0.6656]], "relaxed_in": "r²SCAN", "starting_structure": "a measured one from the Crystallography Open Database"}, "values": {"band_gap_eV": 1.9, "gap_type": "indirect", "valence_top_at": "Γ", "conduction_bottom_at": "zone-boundary point k = (0.5, 0.5, 0)", "least_direct_gap_eV": 2.58, "least_direct_gap_at": "Γ", "numerical_error_eV": 0.25, "quasiparticle_weight_at_valence_top": 0.76, "quasiparticle_weight_at_conduction_bottom": 0.79, "gap_between_the_same_states_in_r²SCAN_eV": 1.13, "gap_between_the_same_states_with_bare_exchange_eV": null, "band_gap_with_spin_orbit_eV": 1.89, "least_direct_gap_with_spin_orbit_eV": 2.43}, "measured": ["The measured band gap is 1.91 eV, at 300 K, from the optical absorption edge, on a single crystal, taken here to be of the form with space group R3c (Rudysh et al., Physical Chemistry Chemical Physics, 2023).", "A measured gap includes the effects of vibrations and of spin–orbit coupling, which usually narrow it, and an optical one is lower again by the exciton's binding. Where the gap is indirect, a value that isn't said to be direct or indirect may be the lowest direct gap.", "Measured: optical gap 1.93 eV (pyrargyrite, single crystal, 300 K, synthetic crystal, absorption edge).", "Measured: optical gap 1.93 eV (pyrargite, single crystal, 300 K, absorption edge)."], "ground_state": {"method": "r²SCAN", "program": "dft", "energy_above_hull_meV_per_atom": 9, "band_gap_eV": 1.13, "band_gap_with_spin_orbit_eV": 1.12, "magnetic_order": "none"}, "notes_on_the_results": {"notes": ["On 54 k-points, with the screening and the empty bands cut off at 100 eV, G₀W₀'s gap is an unconverged 1.56 eV between the final edge states. Extrapolating the mesh, from 16 and 54 points, changes that by 0.00 eV. The DFT code's own correction for the incomplete basis, taken from two further runs on that finer mesh, one without it and one with it and with the program's own choice of bands and screening cutoff, changes it by +0.34 eV. An edge lies between the mesh's points, where the correction is interpolated. The numerical error is about ±0.25 eV, mostly from the basis. The basis's share of that error isn't measured for this crystal, but is taken as 40% of the correction, and at least 0.25 eV.", "An edge lies at a k-point that only the coarser mesh has, so the gap with bare exchange isn't given.", "The compact d levels of Ag converge very slowly with the basis in GW, so where they form a band edge, the gap rests on the DFT code's correction for that basis, and may be off by a few tenths of an eV.", "Spin–orbit coupling changes r²SCAN's gap by under 0.02 eV.", "As is usual, this G₀W₀ takes only the self-energy's diagonal, and linearises the quasiparticle equation. The weights Z are from the runs without the basis correction.", "The DFT code gives the quasiparticle levels and their correction for the basis, and our own scripts extrapolate them in k-points and interpolate them onto a denser mesh of k-points.", "The remaining notes are on the crystal's structure and ground state.", "Its cell's c ends 6% longer than in the measured structure from which it began, which is beyond the usual error.", "The crystal lies 9 meV per atom above another structure of this formula, a measured one (COD 9009268) in space group P2_1/c."]}, "run_times": {"this_property": ["G₀W₀@r²SCAN quasiparticle energies with their ground state (14 atoms, 16 k-points, 815 bands, 100 eV screening cutoff): 67 s on 4 vCPUs (AMD EPYC).", "G₀W₀@r²SCAN quasiparticle energies with their ground state (14 atoms, 54 k-points, 815 bands, 100 eV screening cutoff): 70 s on 60 vCPUs (Intel Xeon).", "r²SCAN single point with band energies, 2 runs (14 atoms, 54 k-points): 14 s (bands at 1 k-point) and 19 s (bands at 12 k-points) on 4 vCPUs (AMD EPYC).", "G₀W₀@r²SCAN quasiparticle energies without the basis correction, with their ground state (14 atoms, 54 k-points, 815 bands, 100 eV screening cutoff): 4.2 min on 4 vCPUs (Intel Xeon).", "G₀W₀@r²SCAN quasiparticle energies with the basis correction, with their ground state (14 atoms, 54 k-points, 507 bands, 100 eV screening cutoff): 3.8 min on 4 vCPUs (Intel Xeon).", "r²SCAN+SOC single point with band energies (14 atoms, 54 k-points, with a search for the band edges over many further k-points): 23 s on 16 vCPUs (AMD EPYC).", "Together these used 1.9 vCPU-hours."]}}